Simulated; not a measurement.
{"formula": "Ge2TeSe", "space_group": "R3m", "property": "point defect", "of": {"defect": "N on Te's site"}, "method": {"name": "r²SCAN+rVV10 supercell at one k-point, searched from several starting structures in PBEsol, corrected for its size, and set against HSE06's band edges", "program": "VASP 6.6.1, with our DFT code for the band edges and the permittivity, and pydefect 0.10.1 for the correction", "known_error": "Twenty-four acceptors' levels were 0.26 eV from measured ones on average, and mostly too deep; formation energies were 0.5 eV off for Schottky and Frenkel pairs, nearly all in halides, and a like calculation of neutral oxygen vacancies was 0.8 eV off."}, "notes": ["Charges from +1 to −1 were calculated, in a supercell of 48 atoms whose images lie 11.4 Å apart. There, at one mean-value k-point, away from Γ, VASP relaxed eight defect structures with PBEsol, and then, with r²SCAN+rVV10, the best at each charge that the defect held. A relaxation stops, often at its first step in the second functional, once it is predicted to gain under 4 meV more in the first or 8 meV in the second, and that gain is counted. One that runs out of steps may have up to 50 meV left. The size correction (after Kumagai and Oba) uses a static permittivity of 16 to 26 by axis.", "Only the nearest neighbours are listed, so longer bonds may be left out.", "The remaining notes are on the crystal's structure and ground state.", "With spin–orbit coupling a gap in r²SCAN+rVV10 is usually too narrow, so it needn't be nearer the real one than the gap without."], "caution": "Some of these results are doubtful; see the notes after them.", "structure": {"cell": {"a": 3.941, "c": 23.933}, "sites": [["Ge", "3a", 0, 0, 0], ["Ge", "3a", 0, 0, 0.17], ["Te", "3a", 0, 0, 0.5681], ["Se", "3a", 0, 0, 0.3864]], "relaxed_in": "r²SCAN+rVV10", "starting_structure": "a calculated one from the Alexandria database"}, "values": {"host_band_gap_eV": 0.45, "stable_charges": [0, -1], "transition_levels": [{"charges": "0/-1", "above_valence_band_eV": 0.01, "below_conduction_band_eV": 0.44, "kind": "shallow acceptor"}], "formation_energy_with_fermi_level_at_valence_band_top_eV": {"0": 2.17, "-1": 2.18}, "formation_energy_with_fermi_level_in_mid_gap_eV": 1.95, "growth_for_these_energies": {"favours_the_defect": "most", "chemical_potentials_from_elements_at_0_K_eV": {"N": -1.03, "Te": -0.14}, "in_equilibrium_with": ["the phases into which the crystal would decompose, in its place", "elemental Ge", "N₂ gas at 1000 K and 1 bar", "solid GeTe from Alexandria"]}}, "ground_state": {"method": "r²SCAN+rVV10", "program": "our DFT code", "energy_above_hull_meV_per_atom": 85, "magnetic_order": "none"}, "notes_on_the_results": {"notes": ["Aligned by the mean electrostatic potential, HSE06's valence-band top lies 0.03 eV below r²SCAN+rVV10's, and its conduction-band bottom 0.15 eV above r²SCAN+rVV10's, whose gap is 0.26 eV with the supercell's settings. These values leave out spin–orbit coupling, which narrows the ground state's gap by 0.14 eV. Unless it is said below, a deep level stays put while those edges move, so its depth changes by that edge's shift.", "The level (0/−1) is shallow: no deeper state of its hole was found by a search that began in PBEsol, and a hydrogen-like model with a calculated band mass of 0.4 free-electron masses binds it by roughly 0.011 eV.", "At a charge of −1, it has 3 Ge at 1.95 Å, where Te had 6 Ge at 2.75 to 3.28 Å (of which 3 Ge are now 3.84 to 4.05 Å away), and lies 0.9 Å off the site.", "These energies put the crystal 85 meV per atom above its competing phases of other formulas, so it is taken as level with them, which narrows the chemical potentials' range or fixes them.", "N₂ is taken as no richer than at 1000 K and 1 bar, and all else is at 0 K. No growth is in equilibrium with so unstable a crystal. Its own atoms' chemical potentials are on average 0.09 eV higher than those that are used, and one element's may be many times that, which would shift the formation energies, but not the levels.", "The remaining notes are on the crystal's structure and ground state.", "Another structure of this formula, one from the Materials Project in space group R-3m, whose strongest bonds, judged by their lengths, form a three-dimensional network, lies 11 meV per atom below the crystal.", "In r²SCAN+rVV10, a gap as narrow as this crystal's is often half the real one, or less."]}, "run_times": {"this_property": ["Our DFT code, r²SCAN single point, 2 runs (4 atoms): 5 s (100 k-points) and 7 s (432 k-points) on 4 vCPUs (AMD EPYC).", "Our DFT code, r²SCAN single point with band energies, 6 runs (4 atoms, 256 k-points): from 6 s (bands at 23 k-points) to 10 s (bands at 152 k-points) on 4 vCPUs (AMD EPYC), summing to 45 s.", "Our DFT code, HSE06 single point with band energies (4 atoms, 196 k-points, bands at 6 k-points): 80 s on 16 vCPUs (AMD EPYC).", "Our DFT code, r²SCAN DFPT Γ-point phonons, permittivity and Born charges with their ground state (4 atoms, 256 k-points, 864-point k-mesh for the density and further k-points of its own for the field's response): 37 s on 16 vCPUs (AMD EPYC).", "pydefect, finite-size charge corrections, 7 runs: 2 to 3 s each on 4 vCPUs (AMD EPYC), summing to 19 s.", "Its runs, timed or not, include those on the perfect crystal, and any on an element, but not those behind its hull of competing phases."]}}